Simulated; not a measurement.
{"formula": "Cs3HgF6", "space_group": "P2_1/c", "property": "magnetic ground state among collinear orders", "method": {"name": "r²SCAN", "program": "dft", "known_error": "On insulators without a U in our tests, it told rightly whether a magnet has a net moment or is an antiferromagnet in 124 of 135, missed measured ordered moments by 0.4 μB on average, and gave an order to 9 of 22 that really have none. Its competing phases and elements may have used any of our builds. Put on one zero, their energies agreed within 0.13 meV per atom in nine of ten, but about one magnetic run in fifty ended in another state."}, "notes": ["The moments are spins alone, and a site's is that within a sphere whose radius is about 0.4 of its atom's shortest bond.", "A label such as F1 counts that element's sites, in the structure's order.", "The values with spin–orbit coupling rest on a further run, with no atom moved and the spins started along c. All the others leave it out."], "caution": "Some of these results are doubtful; see the notes after them.", "values": {"magnetic_order": "antiferromagnetic", "kind_of_order_is_decided_in_this_method": true, "net_moment_μB_per_formula_unit": 0.0, "site_moments_μB": {"Hg": [0.34, -0.34], "F1": [0.17, -0.17], "F2": [0.16, -0.16]}, "with_spin_orbit": {"sizes_of_spin_moments_μB": {"Hg": 0.33, "F": {"from": 0.01, "to": 0.16}}}, "without_it_on_the_same_k_points": {"sizes_of_spin_moments_μB": {"Hg": 0.34, "F": {"from": 0.01, "to": 0.17}}}, "list_of_orders": [{"order": "the ground state's order (spins opposed in none of the Hg–Hg pairs at 6.84 Å, all at 6.93 Å and all at 6.96 Å)", "energy_meV_per_magnetic_atom": -1.2}, {"order": "spins opposed in all of the Hg–Hg pairs at 6.84 Å, none at 6.93 Å and all at 6.96 Å", "energy_meV_per_magnetic_atom": -1.2}, {"order": "spins opposed in half of the Hg–Hg pairs at 6.84 Å, half at 6.93 Å and none at 6.96 Å", "energy_meV_per_magnetic_atom": -0.6}, {"order": "spins opposed in half of the Hg–Hg pairs at 6.84 Å, half at 6.93 Å and all at 6.96 Å", "energy_meV_per_magnetic_atom": -0.6}, {"order": "parallel spins", "energy_meV_per_magnetic_atom": 0}]}, "structure": {"cell": {"a": 6.963, "b": 7.061, "c": 11.722, "beta": 125.43}, "sites": [["Cs", "2a", 0, 0, 0], ["Cs", "4e", 0.2694, 0.0318, 0.7517], ["Hg", "2d", 0.5, 0, 0.5], ["F", "4e", 0.2027, 0.0469, 0.2959], ["F", "4e", 0.3026, 0.6906, 0.0339], ["F", "4e", 0.3759, 0.2501, 0.0756]], "relaxed_in": "r²SCAN", "starting_structure": "a calculated one from the Alexandria database"}, "ground_state": {"method": "r²SCAN", "program": "dft", "energy_above_hull_meV_per_atom": 14}, "notes_on_the_results": {"notes": ["By their coarse meshes of k-points, the list's energies can be several meV off.", "Spins are parallel out to 6.84 Å, and opposed in all of the Hg–Hg pairs at 6.93 Å and in all at 6.96 Å. The spins form alternating (100) layers, 5.7 Å apart. With its spins parallel, the net moment is 1.00 μB per formula unit, which counts the spin outside the spheres too.", "This is the lowest state found from nine collinear starts. The list's distances and energies, per Hg, are from rougher runs with fewer k-points, on the structure relaxed from parallel spins. With the full k-points, and relaxed only where that promised a gain, this state lies 1.3 meV per Hg below parallel spins. Relaxing this order promised next to no gain, so its structure is the one to which the parallel start relaxed. The list leaves out further states, from +0.1 up.", "The ground state's band edges weren't searched for again with spin–orbit coupling, so its gap with that may be too wide.", "In r²SCAN, a gap as narrow as this crystal's is often half the real one, or less."]}}